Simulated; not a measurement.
{"material": "amorphous Sb₄₀Ge₂₅Te₃₅", "nominal_atomic_percent": {"Ge": 25.0, "Sb": 40.0, "Te": 35.0}, "how_its_cells_were_made": "A learned potential (a NEP) cooled 6 melts of about 100 atoms (starting temperature 1200 K) at 0.7 K/ps, under 0.3 GPa, and another, PET-MAD, annealed them. VASP, in r²SCAN+rVV10 without spin, then relaxed each glass's atoms and volume at 0 K. The melts were cooled under a load, which was chosen to bring six trial glasses near their measured densities. So fast a quench leaves more disorder than a real glass has, and the composition may really crystallise or unmix.", "cell": "Number 3 of 6. One cell's values scatter about the glass's.", "atoms_in_the_cell": {"Ge": 25, "Sb": 40, "Te": 35}, "structure": {"method": "A learned potential's quench, last relaxed in r²SCAN+rVV10 by our DFT code.", "cubic_cell_side_angstrom": 14.673, "positions_angstrom": {"Ge": [[8.2, 6.94, 14.0], [0.94, 12.61, 13.54], [3.44, 0.58, 1.13], [13.44, 2.06, 12.19], [6.44, 8.67, 13.94], [3.94, 9.25, 4.54], [13.24, 6.44, 1.64], [5.27, 0.34, 14.22], [8.83, 10.07, 4.4], [5.69, 12.54, 13.85], [2.6, 12.17, 10.98], [9.87, 7.67, 1.03], [6.96, 10.54, 2.77], [1.06, 2.07, 6.66], [12.25, 4.24, 9.11], [2.57, 2.3, 11.92], [7.65, 4.53, 3.02], [0.37, 0.84, 8.82], [6.8, 6.75, 6.63], [5.7, 8.43, 3.02], [9.58, 8.7, 8.14], [13.99, 3.5, 14.3], [5.19, 9.48, 11.89], [7.11, 6.69, 4.1], [9.29, 7.77, 3.56]], "Sb": [[10.06, 3.81, 4.2], [10.54, 14.67, 10.4], [14.27, 8.03, 14.35], [11.71, 12.97, 14.44], [8.92, 1.52, 13.71], [14.67, 6.28, 11.91], [6.32, 2.29, 3.74], [0.54, 12.73, 7.57], [8.47, 0.03, 5.55], [4.8, 1.94, 8.21], [4.38, 7.9, 0.8], [9.54, 6.68, 11.67], [10.72, 0.75, 2.95], [13.53, 0.47, 3.6], [4.05, 5.4, 4.64], [1.51, 9.17, 3.41], [14.63, 8.52, 5.92], [11.08, 13.65, 6.36], [11.26, 11.15, 4.89], [2.97, 12.98, 2.49], [11.53, 1.21, 0.23], [9.04, 2.66, 6.77], [5.74, 12.86, 3.41], [5.53, 5.68, 11.42], [3.44, 2.63, 2.96], [7.54, 4.51, 0.31], [0.25, 2.65, 2.1], [9.83, 12.46, 8.64], [14.38, 5.07, 3.67], [8.78, 9.28, 10.71], [0.47, 9.0, 8.86], [2.25, 7.18, 10.25], [11.97, 9.53, 7.21], [11.09, 6.45, 5.19], [12.08, 5.28, 13.3], [13.32, 2.56, 5.55], [13.61, 5.78, 7.25], [11.73, 9.46, 0.1], [10.9, 5.18, 1.21], [7.15, 13.52, 7.88]], "Te": [[7.54, 9.66, 6.72], [4.62, 11.53, 5.64], [14.56, 11.51, 5.16], [4.8, 5.1, 0.5], [2.76, 0.77, 5.06], [14.17, 12.51, 1.15], [8.03, 10.52, 0.36], [8.8, 13.66, 12.4], [11.43, 9.69, 11.76], [14.66, 3.32, 10.1], [1.76, 4.63, 6.57], [2.8, 0.12, 9.9], [12.72, 7.25, 9.63], [5.83, 8.09, 9.8], [7.29, 0.54, 1.24], [9.51, 6.08, 7.55], [6.21, 3.75, 6.33], [5.19, 2.39, 12.64], [5.39, 12.05, 11.18], [7.93, 4.6, 10.53], [6.97, 0.97, 9.75], [13.08, 11.57, 9.1], [2.61, 9.09, 12.28], [10.25, 12.65, 2.2], [2.66, 11.0, 8.49], [1.51, 0.63, 14.0], [11.79, 1.73, 7.84], [12.8, 8.75, 2.91], [2.05, 6.45, 2.69], [3.23, 11.53, 0.07], [10.99, 3.06, 11.72], [1.66, 4.61, 13.73], [3.91, 7.53, 6.52], [13.19, 14.12, 11.46], [3.87, 4.35, 9.52]]}}, "density": {"method": "The volume that VASP's r²SCAN+rVV10 gave after the learned potential's quench.", "known_error": "It was about 4% under the measured density in 32 chalcogenide glasses and films.", "g_per_cm3": 5.86}, "thermal_conductivity": {"method": "Calculated by the harmonic theory of Allen and Feldman, in r²SCAN+rVV10 without spin, by our plane-wave PAW DFT code. That relaxed the cell's atoms again at its volume, to 0.003 eV/Å, and found its force constants by perturbation theory, at 300 eV and Γ. They were interpolated to 4×4×4 wavevectors. The long-ranged forces of the Born charges are left out in this cell, where the filled and empty levels at that k-point, which may be a defect's, lie within 0.5 eV, and the levels there are smeared by 0.05 eV. A mode's diffusivity sums its couplings to the others by the heat flux, and we gave that sum's delta function a Gaussian's standard deviation of 0.3 meV, which is four spacings of the lower half of the modes. The modes have Bose–Einstein statistics, and the structure is frozen at every temperature. Anharmonicity, the long free paths of sound waves, any electrons' heat and a film's interfaces are left out.", "known_error": "It usually reads low, and it failed its check on changes. For about 35 chalcogenide glasses and films at room temperature, it gave a median of about 0.75 of the measured value, and 0.6 to 1.15 for eight in ten. Most bulk selenides read about 0.7, as did Ge₂Sb₂Te₅, the best-measured film, while one laboratory's films and two Te-rich glasses mostly read high. It followed the changes among bulk Ge–Ga–Se glasses, but among like tellurides it did worse than assuming none. Other temperatures are unchecked, and many such glasses soften or crystallise below 600 K.", "at_300_k_w_per_m_k": 0.163, "along_x_y_and_z_at_300_k_w_per_m_k": [0.17, 0.151, 0.168], "by_temperature_w_per_m_k": {"100 K": 0.152, "150 K": 0.159, "200 K": 0.161, "250 K": 0.162, "300 K": 0.163, "400 K": 0.164, "500 K": 0.164, "600 K": 0.164}}, "run_times": ["r²SCAN+rVV10 relaxation, perturbation theory and Allen–Feldman sums in our DFT code (100 atoms): 964 s on 16 vCPUs (AMD EPYC)."]}